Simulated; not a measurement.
{"formula": "Sr2Ag2RuO6", "space_group": "C2/m", "property": "magnetocrystalline anisotropy and orbital moments", "method": {"name": "r²SCAN with spin–orbit coupling, by second variation with a local stand-in for r²SCAN's exchange–correlation kernel in the spins' response", "program": "dft", "known_error": "On 20 ferromagnetic metals in our tests, given their measured structures and orders, it had the measured easy direction for 15 and the anisotropy constant within a factor of two for 10, but another order can reverse its sign."}, "notes": ["These values belong to the calculated collinear order, which may well not be the real one, and another order would have others.", "The finest k-mesh has 1,728 points, with 115 empty bands and a smearing of 0.1 eV.", "An element's sites are numbered as they come in the structure.", "The remaining notes are on the crystal's structure and ground state.", "Without a U, r²SCAN can turn an insulating oxide or halide with moments into a metal.", "r²SCAN can give a metal moments that are too large, or that the real one lacks, and can choose the wrong order."], "caution": "The crystal's structure or ground state is in some doubt; see the notes after the results.", "structure": {"cell": {"a": 6.029, "b": 10.574, "c": 6.229, "beta": 96.87}, "sites": [["Ag", "4g", 0, 0.1362, 0], ["Sr", "4h", 0, 0.3346, 0.5], ["Ru", "2c", 0, 0, 0.5], ["O", "4i", 0.2796, 0, 0.663], ["O", "8j", 0.11, 0.1366, 0.324]], "relaxed_in": "r²SCAN", "starting_structure": "a calculated one from the Alexandria database"}, "values": {"anisotropy_constant_MJ_per_m3": null}, "ground_state": {"method": "r²SCAN", "program": "dft", "energy_above_hull_meV_per_atom": 146, "magnetic_order": "ferromagnetic", "kind_of_order_is_decided_in_this_method": false}, "notes_on_the_results": {"notes": ["None of the figures below is given as a value, since it is an oxide or a halide that comes out as a metal, which is often false and then spoils the anisotropy.", "Spin–orbit coupling is added to the collinear state by second variation. In r²SCAN the spin moments within atomic spheres are Ru 1.06, O1 0.13, O2 0.05 μB. The net spin moment gives μ₀M = 0.12 T.", "The easiest direction comes out as [1 0 0.94]. Spins along b cost 3.72 meV per magnetic atom more, and along [1 0 −1], the hardest, 5.50. The barrier between the first two is K = 3.02 MJ/m³, to within about 0.28 from the k-points and their smearing.", "Orbital moments within atomic spheres, in second variation, with the spins along [1 0 0.94] and then along b, and positive where parallel to the atom's spin: Ag 0.002 and 0.009; Ru −0.119 and −0.040; O1 −0.036 and 0.003; O2 0.004 and 0.000 μB.", "The remaining notes are on the crystal's structure and ground state.", "The magnetic order is undecided, since the lowest states are too close to rank with confidence.", "The ground state leaves out spin–orbit coupling, which is strong on Ru, and can change or remove the moments, and with them the order and any gap."]}, "run_times": {"this_property": ["r²SCAN single point with force-theorem magnetic anisotropy, 2 runs (11 atoms, 6×6×6 k-mesh, spin-polarised): 40 s and 7.2 min (12×12×12 k-mesh for the non-self-consistent bands) on 16 vCPUs (AMD EPYC).", "pymatgen, Ewald sums of magnetic dipoles: 1 s on 4 vCPUs (AMD EPYC).", "Together these used 2.1 vCPU-hours."]}}